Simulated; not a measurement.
{"series": "Reduction of M(III) with 1 × 5-aminotetrazolate, at a net charge of +2, to M(II), with no proton", "what_changes": "the element M", "about": "These values are gathered from the members' own records, and the series may have further members that aren't given here. A pair of members is compared in the methods that have both. The methods disagree on it if two put it in opposite orders, each by more than any stated margin, and it's otherwise too close to tell if one is within that margin. Signs are counted likewise. A percentage is null where the mean size is within the margin. Agreement between methods doesn't show that they're right.", "quantities": [{"quantity": "standard potential against the hydrogen electrode, in V, with 12 outer waters", "methods_and_checks": ["Single points in def2-TZVPD and SMD water, with any CCSD(T) in a local approximation (DLPNO) and near its basis limit, on B3LYP-D4's structures and vibrations of the lowest forms that a learned potential proposed, at 25 °C. Any CCSD(T) has ωB97M-V's outer waters. All methods share their arrangements, which scatter by about 6 kJ/mol a solute, so small differences between members may be chance. Against 76 potentials that were measured, or follow from measured constants, ωB97M-V's values with 12 outer waters were 0.20 V off on average (34% of their mean size), with a mean error of +0.12. The other methods' average misses were: PBE0-D3(BJ) 0.19, r²SCAN-D4 0.31, CCSD(T) 0.08 (on 12). Between like-charged cases that differ only in the ion or the ligand, the 104 changes were off by 35% of their measured mean size, and 96% of the 83 of 0.2 V or more had the right sign. Within one oxidation state, the 46 changes were off by 14% of their measured mean size, and 100% of the 35 of 0.2 V or more had the right sign. The check of ωB97M-V, whose marks were 0.3 V, 50% and 85%, was passed."], "members": [{"member": "Fe", "note": "[Fe(CH₃N₅)(OH)(H₂O)₄]²⁺ + e⁻ ⇌ [Fe(CH₂N₅)(H₂O)₅]⁺.", "ωB97M-V": 0.87, "PBE0-D3(BJ)": 0.77, "r²SCAN-D4": 0.22}, {"member": "Co", "note": "[Co(CH₂N₅)(H₂O)₅]²⁺ + e⁻ ⇌ [Co(CH₂N₅)(H₂O)₅]⁺. For a cluster of [Co(CH₂N₅)(H₂O)₅]²⁺: Its CH₂N₅ has a spin population of 1.0 in ωB97M-V, and so is largely a radical. The centre's oxidation state is only formal. Its record lists a doubt.", "ωB97M-V": 1.58, "PBE0-D3(BJ)": 1.57, "r²SCAN-D4": 1.42}, {"member": "Ru", "note": "[Ru(CH₃N₅)(OH)(H₂O)₄]²⁺ + e⁻ ⇌ [Ru(CH₂N₅)(H₂O)₅]⁺.", "ωB97M-V": 0.13, "PBE0-D3(BJ)": 0.13, "r²SCAN-D4": -0.21}], "agreement": {"margin": 0.05, "all methods": {"on_each_member's_sign": {"agree": 2, "disagree": 1}, "on_each_pair's_order": {"agree": 3, "disagree": 0}}, "PBE0-D3(BJ) against ωB97M-V": {"on_each_member's_sign": {"agree": 3, "disagree": 0}, "on_each_pair's_order": {"agree": 3, "disagree": 0}, "mean_difference": -0.0367, "mean_absolute_difference_as_percent_of_the_mean_size": 4.3, "mean_absolute_difference_in_changes_between_members_as_percent_of_their_mean_size": 6.9}, "r²SCAN-D4 against ωB97M-V": {"on_each_member's_sign": {"agree": 2, "disagree": 1}, "on_each_pair's_order": {"agree": 3, "disagree": 0}, "mean_difference": -0.383, "mean_absolute_difference_as_percent_of_the_mean_size": 44.6, "mean_absolute_difference_in_changes_between_members_as_percent_of_their_mean_size": 33.8}}}, {"quantity": "standard potential against the hydrogen electrode, in V, with no outer waters", "methods_and_checks": ["Single points in def2-TZVPD and SMD water, with any CCSD(T) in a local approximation (DLPNO) and near its basis limit, on B3LYP-D4's structures and vibrations of the lowest forms that a learned potential proposed, at 25 °C. Each species' form was chosen by ωB97M-V, allowing for outer waters, and so needn't be its lowest without them, or in another method. Against 76 potentials that were measured, or follow from measured constants, ωB97M-V's values with no outer waters were 0.47 V off on average (83% of their mean size), with a mean error of +0.43. The other methods' average misses were: PBE0-D3(BJ) 0.36, r²SCAN-D4 0.27, LC-ωPBE-D3(BJ) 0.44, CCSD(T) 0.29 (on 12). Between like-charged cases that differ only in the ion or the ligand, the 104 changes were off by 29% of their measured mean size, and 99% of the 83 of 0.2 V or more had the right sign. Within one oxidation state, the 46 changes were off by 18% of their measured mean size, and 100% of the 35 of 0.2 V or more had the right sign. The check of ωB97M-V, whose marks were 0.3 V, 50% and 85%, was missed."], "members": [{"member": "Fe", "note": "[Fe(CH₃N₅)(OH)(H₂O)₄]²⁺ + e⁻ ⇌ [Fe(CH₂N₅)(H₂O)₅]⁺.", "ωB97M-V": 1.17, "PBE0-D3(BJ)": 0.83, "r²SCAN-D4": 0.32, "LC-ωPBE-D3(BJ)": 1.06}, {"member": "Co", "note": "[Co(CH₂N₅)(H₂O)₅]²⁺ + e⁻ ⇌ [Co(CH₂N₅)(H₂O)₅]⁺. For [Co(CH₂N₅)(H₂O)₅]²⁺: Its CH₂N₅ has a spin population of 1.0 in ωB97M-V, and so is largely a radical. The centre's oxidation state is only formal. Its record lists a doubt.", "ωB97M-V": 1.62, "PBE0-D3(BJ)": 1.45, "r²SCAN-D4": 1.32, "LC-ωPBE-D3(BJ)": 1.54}, {"member": "Ru", "note": "[Ru(CH₃N₅)(OH)(H₂O)₄]²⁺ + e⁻ ⇌ [Ru(CH₂N₅)(H₂O)₅]⁺.", "ωB97M-V": 0.57, "PBE0-D3(BJ)": 0.24, "r²SCAN-D4": -0.01, "LC-ωPBE-D3(BJ)": 0.25}], "agreement": {"margin": 0.05, "all methods": {"on_each_member's_sign": {"agree": 2, "disagree": 0, "too_close_to_tell": 1}, "on_each_pair's_order": {"agree": 3, "disagree": 0}}, "PBE0-D3(BJ) against ωB97M-V": {"on_each_member's_sign": {"agree": 3, "disagree": 0}, "on_each_pair's_order": {"agree": 3, "disagree": 0}, "mean_difference": -0.28, "mean_absolute_difference_as_percent_of_the_mean_size": 25.0, "mean_absolute_difference_in_changes_between_members_as_percent_of_their_mean_size": 16.2}, "r²SCAN-D4 against ωB97M-V": {"on_each_member's_sign": {"agree": 2, "disagree": 0, "too_close_to_tell": 1}, "on_each_pair's_order": {"agree": 3, "disagree": 0}, "mean_difference": -0.577, "mean_absolute_difference_as_percent_of_the_mean_size": 51.5, "mean_absolute_difference_in_changes_between_members_as_percent_of_their_mean_size": 52.4}, "LC-ωPBE-D3(BJ) against ωB97M-V": {"on_each_member's_sign": {"agree": 3, "disagree": 0}, "on_each_pair's_order": {"agree": 3, "disagree": 0}, "mean_difference": -0.17, "mean_absolute_difference_as_percent_of_the_mean_size": 15.2, "mean_absolute_difference_in_changes_between_members_as_percent_of_their_mean_size": 22.9}}}]}